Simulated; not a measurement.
{"formula": "Ca2La2Sb2N", "space_group": "I4/mmm", "property": "relaxed structure and formation energy", "method": {"name": "r²SCAN+rVV10", "program": "dft", "known_error": "On compounds with a large volume per atom in our tests, it missed measured formation enthalpies by 0.06 eV per atom and volumes by 1.7% on average. Its competing phases and elements may have used one too. Put on one zero, their energies agreed within 0.13 meV per atom in nine of ten, but about one magnetic run in fifty ended in another state."}, "notes": ["A learned potential took the relaxation's first steps, and DFT finished it. No distortion of lower symmetry was looked for, except any that an order of spins or orbitals brings, so the crystal may be unstable against one.", "The values with spin–orbit coupling rest on a further run, with no atom moved. All the others leave it out.", "The hull is built from a list of measured and predicted phases of these elements, in the same method. Most of those were relaxed by a learned potential and then loosely by DFT, which in a few left the potential's cell as it was.", "The states at the Fermi level are averaged over about 0.1 eV.", "The formation energy is relative to fcc Ca, double hcp La, rhombohedral Sb and N₂ molecules.", "Our list of phases has no other structure of this formula, so none was compared."], "structure": {"cell": {"a": 4.782, "c": 16.461}, "sites": [["Ca", "4c", 0, 0.5, 0], ["La", "4e", 0, 0, 0.1576], ["Sb", "4e", 0, 0, 0.3615], ["N", "2a", 0, 0, 0]], "relaxed_in": "r²SCAN+rVV10", "before_relaxation": {"source": "a calculated one from the Alexandria database", "space_group": "I4/mmm", "cell": {"a": 4.812, "c": 16.57}, "sites": [["Ca", "4c", 0, 0.5, 0], ["La", "4e", 0, 0, 0.1571], ["Sb", "4e", 0, 0, 0.3607], ["N", "2a", 0, 0, 0]]}}, "values": {"formation_energy_eV_per_atom": -1.411, "energy_above_hull_meV_per_atom": 0, "cohesive_energy_eV_per_atom": 4.74, "band_gap_eV": 0.0, "states_at_fermi_level_per_eV_per_atom": 0.47, "unenhanced_sommerfeld_coefficient_mJ_per_K2_per_mol_of_atoms": 1.11, "density_g_per_cm3": 5.43, "volume_Å3_per_atom": 26.89, "magnetic_order": "none", "formation_energy_with_spin_orbit_eV_per_atom": -1.412, "band_gap_with_spin_orbit_eV": 0.0, "states_at_fermi_level_with_spin_orbit_per_eV_per_atom": 0.47, "dimensions_of_bonding": 3, "is_polar": false, "nearest_neighbours_Å": {"Ca–N": 2.39, "La–N": 2.59, "Ca–Sb": 3.3}, "neighbours": {"Ca": "2 N at 2.39 Å (180° apart), 4 Sb at 3.30 Å, 4 Ca at 3.38 Å and 4 La at 3.53 Å", "La": "1 N at 2.59 Å, 5 Sb (1 at 3.36 and 4 at 3.40 Å) and 4 Ca at 3.53 Å", "Sb": "4 Ca at 3.30 Å and 5 La (1 at 3.36 and 4 at 3.40 Å)", "N": "4 Ca at 2.39 Å and 2 La at 2.59 Å [NCa₄La₂ octahedron]"}, "lowest_mixture_of_other_formulas": [{"formula": "CaLa2Sb2", "space_group": "P4/mbm", "share_of_atoms": 0.357, "formation_energy_eV_per_atom": -1.271, "structure_is_from": "Alexandria"}, {"formula": "Ca3SbN", "space_group": "Pm-3m", "share_of_atoms": 0.357, "formation_energy_eV_per_atom": -1.332, "structure_is_from": "the Materials Project"}, {"formula": "La2SbN", "space_group": "P4/nmm", "share_of_atoms": 0.286, "formation_energy_eV_per_atom": -1.608, "structure_is_by_analogy": true}], "energy_above_that_mixture_meV_per_atom": -22}, "notes_on_the_results": {"notes": ["The relaxed crystal is itself among the listed phases, one from Alexandria.", "No lower state came from starting with parallel or opposed spins."]}, "run_times": {"relaxation_and_ground_state": ["The learned potential PET-MAD, first guess at the structure, which DFT may not use (7 atoms): 9 s on 4 vCPUs (AMD EPYC).", "r²SCAN+rVV10 single point, 7 runs (7 atoms): from 9 s (243 k-points, light settings) to 19 s (243 k-points, spin-polarised, light settings) on 4 vCPUs (AMD EPYC), summing to 98 s.", "r²SCAN+rVV10 single point, 4 runs (14 atoms, 128 k-points, spin-polarised, light settings): 10 to 11 s each on 16 vCPUs (AMD EPYC), summing to 42 s.", "r²SCAN+rVV10 relaxation (7 atoms, 243 k-points, 5 steps): 10 s on 16 vCPUs (AMD EPYC).", "r²SCAN+rVV10 single point with band energies (7 atoms, 243 k-points, bands at 127 k-points): 12 s on 16 vCPUs (AMD EPYC).", "r²SCAN+rVV10 single point with density of states (7 atoms, 147 k-points, 1,176-point k-mesh for the density of states): 9 s on 16 vCPUs (AMD EPYC).", "r²SCAN+rVV10+SOC single point with density of states (7 atoms, 147 k-points, 1,176-point k-mesh for the density of states): 18 s on 16 vCPUs (AMD EPYC).", "Together these used 31 vCPU-minutes."]}}